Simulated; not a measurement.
{"formula": "Ta5Ga2Ge", "space_group": "I4/mcm", "property": "Bader charges", "method": {"name": "r²SCAN, with Bader's analysis of the density", "program": "our DFT code", "known_error": "In our tests on over 100 crystals, our DFT code's and VASP's mean charges of an element differed by 0.01 e in the median, and by about 0.3 e at most, in perchlorates, where our DFT code's match a calculation with all the electrons."}, "notes": ["Sites are numbered by element in the order of the structure's list, and are given only where an element's atoms differ by 0.05 e or more.", "A Bader charge is not an oxidation state: in a salt it's usually smaller, and in an alloy it also counts how the atoms share the space.", "Our own script averages the atoms' charges, and gives any maximum of the density on a bond between two like atoms of a non-metal or metalloid to those atoms.", "Electrons between the atoms, as in an electride, count as an atom's unless the density has a maximum there.", "The values leave out spin–orbit coupling."], "caution": "The crystal's structure or ground state is in some doubt; see the notes after the results.", "structure": {"cell": {"a": 10.178, "c": 5.116}, "sites": [["Ta", "4b", 0, 0.5, 0.25], ["Ta", "16k", 0.0747, 0.2219, 0], ["Ga", "8h", 0.1661, 0.6661, 0], ["Ge", "4a", 0, 0, 0.25]], "relaxed_in": "r²SCAN", "starting_structure": "a calculated one, made by putting other elements into a structure from the Materials Project or the Crystallography Open Database and relaxing it with the learned potential PET-OMat"}, "values": {"mean_charges_e": {"Ta": 0.61, "Ga": -0.94, "Ge": -1.19}, "charges_of_unlike_sites_e": {"Ta1": 0.52, "Ta2": 0.64}, "mean_basin_volumes_Å3": {"Ta": 16.4, "Ga": 16.9, "Ge": 16.9}}, "ground_state": {"method": "r²SCAN", "program": "our DFT code", "energy_above_hull_meV_per_atom": 43, "magnetic_order": "none"}, "notes_on_the_results": {"notes": ["The remaining notes are on the crystal's structure and ground state.", "Another structure of this formula, one built by analogy with a form of Nb₅Ga₂Ge, in space group I4/mcm too but with its atoms arranged differently, lies 43 meV per atom below the crystal."]}, "run_times": {"this_property": ["Our DFT code, r²SCAN single point with Bader charges (16 atoms, 320 k-points): 2.2 min on 4 vCPUs (Intel Xeon)."]}}